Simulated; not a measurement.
{"formula": "Ta5V", "space_group": "Cmcm", "property": "orbital make-up of the electronic states", "method": {"name": "r²SCAN, with Löwdin's projections of the states", "program": "our DFT code", "known_error": "In our tests on 61 crystals, our DFT code and VASP agreed within 0.05 eV on a centre and 1 point on a share nine times in ten, but another choice of orbitals often changes a share by 10 to 60% of itself, and typically moves a centre by 0.1 eV, or by 0.3 for an early metal's d and 0.7 for a metal's p."}, "notes": ["Our DFT code projects the states on free atoms' orbitals, made orthogonal by Löwdin's method, and our own script averages over energy, so counts and shares are approximate.", "A shell's centre is the mean energy of the middle 80% of its filled states, over all its element's atoms, and its marks are the means around their 10% and 90% points. Its count includes its share of the bonds, so a formally empty shell has one too.", "Energies are from the Fermi level, and states are counted down to −17 eV. A shell may have gaps between its marks, so its centre is a mean and needn't be a level. Weight in a distant band can pull a mark far out, and the centre too.", "Densities of states are of both spins, and are converged to about 5%, except beside narrow peaks and in dips. Those at the Fermi level are averaged over about 0.1 eV, so beside a steep edge they take in its tail.", "The rest of the states lies in shells that aren't named, such as most elements' outer s, or in no orbital, as between the atoms. Most metals' empty p shells aren't projected on, so their neighbours' counts and shares take in part of that weight.", "These states are calculated without spin–orbit coupling, which would split Ta 5d."], "caution": "The crystal's structure or ground state is in some doubt; see the notes after the results.", "structure": {"cell": {"a": 5.454, "b": 9.025, "c": 8.601}, "sites": [["Ta", "4a", 0, 0, 0], ["Ta", "8f", 0, 0.3348, 0.0623], ["Ta", "8g", 0.2423, 0.5913, 0.25], ["V", "4c", 0, 0.8358, 0.25]], "relaxed_in": "r²SCAN", "starting_structure": "a calculated one from the Open Quantum Materials Database"}, "values": {"filled_shells": {"Ta 5d": {"electrons_per_atom": 4.0, "centre_eV": -1.79, "lower_mark_eV": -3.9, "upper_mark_eV": -0.5}, "V 3d": {"electrons_per_atom": 3.9, "centre_eV": -1.33, "lower_mark_eV": -3.4, "upper_mark_eV": -0.4}}, "states_at_the_fermi_level_per_eV_per_atom": 0.49, "mean_states_per_eV_per_atom_in_ranges_from_the_fermi_level": {"−1.5 to 0 eV": 1.5, "−0.3 to 0 eV": 0.7, "0 to 0.3 eV": 0.51, "0 to 1.5 eV": 0.67}, "shares_at_the_fermi_level_percent": {"Ta 5d": 61, "V 3d": 22, "the rest": 17}, "states_at_the_fermi_level_per_eV_per_atom_of_its_element": {"Ta 5d": 0.36, "V 3d": 0.65}}, "ground_state": {"method": "r²SCAN", "program": "our DFT code", "energy_above_hull_meV_per_atom": 77, "magnetic_order": "none"}, "notes_on_the_results": {"notes": ["Within 1.5 eV of the Fermi level the density of states, per eV and atom and averaged over about 0.1 eV, is highest (1.97) at −0.95 eV. It stays above half of that from −2.08 to −0.23 eV, which reaches beyond those 1.5 eV. Within 1.5 eV of the Fermi level it is lowest (0.44) at +0.50 eV.", "The remaining notes are on the crystal's structure and ground state.", "Another structure of this formula, one from Alexandria in space group Cmmm, lies 20 meV per atom below the crystal."]}, "run_times": {"this_property": ["Our DFT code, r²SCAN single point with density of states (12 atoms, 256 k-points, 1,568-point k-mesh for the density of states): 69 s on 16 vCPUs (Intel Xeon)."]}}